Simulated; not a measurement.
{"formula": "KSrBiHfO6", "space_group": "F-43m", "property": "spin–orbit splittings at the band edges", "method": {"name": "r²SCAN with spin–orbit coupling", "program": "dft", "known_error": "In our tests on 11 semiconductors with no atom heavier than tellurium, r²SCAN's split-off energies were typically 5% under the measured ones (in Carrier and Wei, arXiv:cond-mat/0403409), while its gaps are usually too narrow, and its spin splittings have had only one test against measurement (Sakano et al., arXiv:1205.3005)."}, "notes": ["The bands, and so the gap, were made self-consistent with spin–orbit coupling, with no atom moved.", "The remaining notes are on the crystal's structure and ground state.", "The gap in r²SCAN is typically 20 to 30% too narrow, by our tests."], "caution": "Some of these results are doubtful; see the notes after them.", "values": {"r²SCAN_gap_without_the_coupling_eV": 2.15, "r²SCAN_gap_with_the_coupling_eV": 2.19, "valence_top_at": "Γ", "conduction_bottom_at": "X", "valence_spin_splitting_meV": 0, "conduction_spin_splitting_meV": 0, "conduction_spin_splitting_coefficient_α_eV_Å": "under 0.05"}, "structure": {"cell": {"a": 8.269}, "sites": [["K", "4a", 0, 0, 0], ["Sr", "4b", 0.5, 0.5, 0.5], ["Bi", "4c", 0.25, 0.25, 0.25], ["Hf", "4d", 0.75, 0.75, 0.75], ["O", "24g", 0.5011, 0.25, 0.25]], "relaxed_in": "r²SCAN", "starting_structure": "a calculated one from the Materials Project"}, "ground_state": {"method": "r²SCAN", "program": "dft", "energy_above_hull_meV_per_atom": 22, "magnetic_order": "none"}, "notes_on_the_results": {"notes": ["Without the coupling, the valence edge at Γ is a threefold level. With it, the second pair of levels there lies under 1 meV lower than the first, and the third 18 meV lower. The closest fit to one threefold level has a split-off energy of 18 meV. That doesn't count as a value, since without the coupling another level lies 784 meV lower, and the coupling here may be strong enough to mingle the two.", "Without the coupling, the conduction edge isn't a threefold level that lies clear of the other bands, so it gets no split-off energy.", "Spins at the valence edge: the band's two branches lie within 1 meV of each other. At Γ the level is fourfold, or nearly, so no one linear coefficient describes it.", "Spins at the conduction edge: the band's two branches lie within 1 meV of each other. Near X they have no splitting that is linear in k, or one with a coefficient under 0.05 eV Å."]}, "run_times": {"this_property": ["r²SCAN+SOC single point with band energies (10 atoms, 4×4×4 k-mesh, with a search for the band edges over many further k-points): 17 s on 16 vCPUs (Intel Xeon)."]}}